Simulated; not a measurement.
{"fragment": "Me-amd", "formula": "C4H9N2", "abbreviations": {"Me-amd": "N,N'-dimethylacetamidinate, C4H9N2"}, "face": "Ru(10-15)", "about": "Part of a network of reactions for the thermal atomic layer deposition of Ru on itself. The slab was cut from the crystal at rev-vdW-DF2's lattice (a = 2.711, c = 4.276 Å), and is 7.2 Å thick, with its lowest 50% of atoms held. It has narrow (0001) terraces, between steps of both close-packed sorts. In rev-vdW-DF2's tests of this slab with Cl, CO and an adatom, a finer k-mesh than the energies' moved an energy of adsorption by up to 0.01 eV (0.6%), a wider cell (where the site was the same) by 0.01 eV (0.6%), and more held layers by 0.13 eV (7.0%), where the percentages are of those energies' mean size.", "method": "Plane-wave PAW DFT. rev-vdW-DF2 made the structures and vibrations, from starts that learned potentials proposed, and r²SCAN+rVV10, optB88-vdW and RPBE are single points on those structures. optB88-vdW is close kin to rev-vdW-DF2, so their agreement shows little, and RPBE has no dispersion, so it binds large fragments too weakly. A star marks what is adsorbed. Each fragment is alone in its cell on a clean face, where a film that grows is crowded and rough. Energies are electronic, with no zero-point energy unless they say so. The slab is Ru80, with its lowest 40 atoms held, in a cell of 1.35 nm² by 25 Å, with a dipole correction. Its k-mesh is 2×2 shifted for structures and 3×3 for energies, which are extrapolated from a Gaussian smearing of 0.2 eV. Each energy had a search for lower electronic states. rev-vdW-DF2's also tested for a magnet, and the other methods have spin only where it found one. Free molecules and solids were relaxed in rev-vdW-DF2 too, in cells and meshes of their own, and each method has one cutoff for them and the slab. Atoms count as bonded within 1.22 times the sum of their covalent radii plus 0.1 Å, and hollows of different stacking aren't told apart. Wavenumbers are with the slab held still, so by the reduced mass the stretch of a bond to one of its atoms is too low, by up to about half where that atom is much the lighter.", "search": "The learned potential PET-MAD relaxed 112 starts, which were made by docking it at random sites. It then tried 96 changes to the lowest. Another learned potential relaxed 144 more starts. DFT relaxed 5 of the proposed structures.", "known_errors": ["Against 9 binding energies of H, O and small molecules on Ru, Rh and Ir, derived from measurements, the mean absolute error was 0.33 eV (29% of the mean size) in rev-vdW-DF2, 0.49 (43%) in r²SCAN+rVV10, 0.33 (29%) in optB88-vdW and 0.29 (25%) in RPBE. In rev-vdW-DF2, all of them were too strong. RPBE's error is mostly that of NH₃ and two alkanes, which it binds too weakly or not at all. In rev-vdW-DF2, 7 differences between them of over 0.2 eV (0.61 on average) were 25% off, and 100% had the right sign. So rev-vdW-DF2 missed our pass mark (0.2 eV and 25%, with differences under 50% off and 85% right in sign). Trends between faces are barely tested. No measured case had a halogen, a precursor or a large ligand, or was on Mo or a compound.", "A random 75 early fragments were searched again, about three times as hard and from another seed. In rev-vdW-DF2 that found a state over 0.1 eV lower (3% of a mean formation energy) in 6 of them, by at most 0.8 eV. The larger ones among them had had about 50 to 65 starts on PET-MAD, where later ones have 112."], "formation_energy_eV": {"reaction": "4 CH4(g) + 2 NH3(g) → Me-amd* + 6.5 H2(g)", "rev-vdW-DF2": 1.92, "r²SCAN+rVV10": 2.23, "optB88-vdW": 1.81, "RPBE": 4.03, "range": "2.22 eV, 89% of their mean size (0.42 eV without RPBE)", "signs": "agree"}, "in_rev-vdW-DF2": {"bonded": "N to 1 Ru (×2)", "bonds_to_the_slab_Å": {"N5–Ru(s)": [2.03], "N11–Ru(s)": [2.03]}, "own_bonds_Å": {"C1–N5": 1.46, "N5–C6": 1.34, "C6–C7": 1.51, "C6–N11": 1.34, "N11–C12": 1.46}, "bader_charge_e": -0.33, "bader_charges_e": {"C1": 0.33, "N5": -1.08, "C6": 1.01, "C7": 0.01, "N11": -1.08, "C12": 0.33}, "work_function_eV": {"clean": 4.87, "with_it": 4.03}, "d_band_centre_of_the_bonded_atoms_when_clean_eV": -1.32, "largest_move_of_a_slab_atom_Å": 0.06, "wavenumbers_cm-1": "36 56 74 98 107 200 208 232 236 269 311 361 419 518 546 632 813 955 1001 1020 1061 1070 1083 1115 1132 1346 1348 1368 1392 1395 1406 1408 1417 1420 1454 1459 2810 2815 2919 2921 2947 2973 2974 3028 3057", "poses_and_their_eV_above_it_on_the_structures_mesh": [["N to 1 Ru (×2)", 0.0], ["N to 1 Ru; N to 2 Ru", 0.32]], "structure_Å": "C1 0.00 0.00 2.36; H2 0.55 0.89 1.99; H3 0.14 -0.02 3.45; H4 -1.07 0.15 2.12; N5 0.54 -1.19 1.71; C6 0.25 -2.39 2.24; C7 -0.71 -2.51 3.39; H8 -1.44 -1.69 3.38; H9 -0.18 -2.48 4.36; H10 -1.27 -3.45 3.33; N11 0.80 -3.50 1.71; C12 0.54 -4.78 2.36; H13 1.28 -5.53 1.99; H14 -0.46 -5.17 2.11; H15 0.67 -4.73 3.45; Ru(s) 1.40 -0.92 -0.10; Ru(s) 1.70 -3.58 -0.11"}, "run_times": ["a search for a fragment's poses with the learned potential PET-MAD (95 atoms): 1,066 s on 16 vCPUs (Intel Xeon).", "relaxations with a learned potential, and not DFT (95 atoms): 35 s on one shared H100.", "rev-vdW-DF2 relaxation of a slab, 6 runs (80 to 95 atoms): 45 to 1,058 s each on 16 vCPUs (AMD EPYC, Intel Xeon).", "rev-vdW-DF2 single point on a slab, with a search for lower electronic states, 3 runs (80 to 95 atoms): 31 to 561 s each on 16 vCPUs (AMD EPYC).", "r²SCAN+rVV10 single point on a slab, with a search for lower electronic states, 2 runs (80 to 95 atoms): 170 to 340 s each on 16 vCPUs (AMD EPYC, Intel Xeon).", "optB88-vdW single point on a slab, with a search for lower electronic states, 2 runs (80 to 95 atoms): 45 to 83 s each on 16 vCPUs (AMD EPYC).", "RPBE single point on a slab, with a search for lower electronic states, 2 runs (80 to 95 atoms): 39 to 116 s each on 16 vCPUs (AMD EPYC, Intel Xeon).", "rev-vdW-DF2 force constants of an adsorbate by finite differences in the DFT code, 3 runs (95 atoms): 577 to 1,592 s each on 16 vCPUs (AMD EPYC, Intel Xeon)."]}